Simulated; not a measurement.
{"formula": "Ca2YW2O8(AsO4)", "space_group": "I4_1/a", "property": "orbital make-up of the electronic states", "method": {"name": "r²SCAN, with Löwdin's projections of the states", "program": "our DFT code", "known_error": "In our tests on 61 crystals, our DFT code and VASP agreed within 0.05 eV on a centre and 1 point on a share nine times in ten, but another choice of orbitals often changes a share by 10 to 60% of itself, and typically moves a centre by 0.1 eV, or by 0.3 for an early metal's d and 0.7 for a metal's p."}, "notes": ["Our DFT code projects the states on free atoms' orbitals, made orthogonal by Löwdin's method, and our own script averages over energy, so counts and shares are approximate.", "A shell's centre is the mean energy of the middle 80% of its filled states, over all its element's atoms, and its marks are the means around their 10% and 90% points. Its count includes its share of the bonds, so a formally empty shell has one too.", "What a shell has below the lowest energy that is counted, as in the 2s bands of N, O and F, is left out, so its count can be short.", "Energies are from the valence-band top, and states are counted down to −12 eV, or −17 for As 4s. A shell may have gaps between its marks, so its centre is a mean and needn't be a level. Weight in a distant band can pull a mark far out, and the centre too.", "The shares of the highest filled and the lowest empty state are means over any states that are degenerate with them. Those within 0.3 eV can differ, since a flatter band nearby can outweigh that state.", "The rest of the states lies in shells that aren't named, such as most elements' outer s, or in no orbital, as between the atoms. Most metals' empty p shells aren't projected on, so their neighbours' counts and shares take in part of that weight.", "The empty d shell of Ca is projected on for the shares, and not for the counts.", "The d shells of Ca and Y are wide enough to take in part of the neighbours' states, so their weight in the filled states can be too high.", "These states are calculated without spin–orbit coupling, which would split W 5d.", "The remaining notes are on the crystal's structure and ground state.", "In a wide-gap oxide of Ti, V, Nb, Ta, Mo or W, the gap in r²SCAN is typically 0 to 15% below the measured edge of absorption, by our tests."], "structure": {"origin_choice": 2, "cell": {"a": 5.144, "c": 33.953}, "sites": [["Ca", "8e", 0, 0.25, 0.4591], ["Y", "4a", 0, 0.25, 0.125], ["W", "8e", 0, 0.25, 0.2978], ["As", "4b", 0, 0.25, 0.625], ["O", "16f", 0.1345, 0.0089, 0.2665], ["O", "16f", 0.1592, 0.474, 0.071], ["O", "16f", 0.1852, 0.0427, 0.5976]], "relaxed_in": "r²SCAN", "starting_structure": "a measured one from the Crystallography Open Database"}, "values": {"filled_shells": {"Y 4d": {"electrons_per_atom": 1.1, "centre_eV": -2.87, "lower_mark_eV": -5.1, "upper_mark_eV": -1.0}, "W 5d": {"electrons_per_atom": 3.1, "centre_eV": -3.77, "lower_mark_eV": -4.7, "upper_mark_eV": -2.6}, "As 4s": {"electrons_per_atom": 0.5, "centre_eV": -8.07, "lower_mark_eV": -8.1, "upper_mark_eV": -7.3}, "As 4p": {"electrons_per_atom": 1.2, "centre_eV": -4.5, "lower_mark_eV": -5.1, "upper_mark_eV": -2.7}, "O 2p": {"electrons_per_atom": 4.9, "centre_eV": -2.12, "lower_mark_eV": -4.5, "upper_mark_eV": -0.4}}, "shares_within_0.3_eV_of_the_valence_band_top_percent": {"O 2p": 97, "Ca 3d": 1, "the rest": 2}, "shares_within_0.3_eV_of_the_conduction_band_bottom_percent": {"W 5d": 60, "O 2p": 28, "Ca 3d": 5, "Y 4d": 1, "the rest": 6}, "shares_of_the_highest_filled_state_percent": {"O 2p": 98, "the rest": 1}, "shares_of_the_lowest_empty_state_percent": {"W 5d": 60, "O 2p": 22, "Ca 3d": 5, "Y 4d": 1, "the rest": 12}}, "ground_state": {"method": "r²SCAN", "program": "our DFT code", "energy_above_hull_meV_per_atom": 0, "magnetic_order": "none"}, "run_times": {"this_property": ["Our DFT code, r²SCAN single point with density of states, 2 runs (36 atoms, 5×5×5 k-mesh, 11×11×11 k-mesh for the density of states): 80 s to 1.7 min each on 16 vCPUs (AMD EPYC).", "Of these, the runs added for the analysis of the shells (methods run: r²SCAN) used 21 vCPU-minutes.", "Of these, the runs added for the analysis of the band edges (methods run: r²SCAN) used 27 vCPU-minutes.", "A calculation may also rest on runs that weren't added for it."]}}